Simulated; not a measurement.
{"formula": "NiB", "space_group": "Cmcm", "property": "dilute substitutional solute", "of": {"solute": "Zn"}, "method": {"name": "r²SCAN supercell, relaxed in a fixed cell and corrected for its strain", "program": "dft", "known_error": "In pure non-magnetic metals, plain r²SCAN missed 22 measured heats of solution by 0.13 eV on average and up to 0.5, 32 changes of volume by 0.6 Å³ and up to 3.8, with transition metals' the worst, and 18 bindings with a vacancy by 0.07 eV and up to 0.2, and all three heats at saturation were 0.3 to 0.7 eV too high; no compound was checked."}, "notes": ["One atom of Zn took the place of one of Ni or B in a supercell of 96 atoms that repeats every 9.4 Å, and the atoms were relaxed in the fixed cell. Each of two unlike sites was calculated."], "values": {"replaces": "Ni", "heat_of_solution_from_its_element_eV": 1.67, "chemical_potential_of_the_replaced_atom_for_that_heat_from_its_element_eV": -0.49, "heat_of_solution_at_saturation_eV": 1.95, "change_of_volume_Å3_per_solute_atom": 3.8}, "structure": {"cell": {"a": 2.917, "b": 7.308, "c": 2.964}, "sites": [["Ni", "4c", 0, 0.1467, 0.25], ["B", "4c", 0, 0.432, 0.25]], "relaxed_in": "r²SCAN", "starting_structure": "a measured one from the Crystallography Open Database"}, "ground_state": {"method": "r²SCAN", "program": "dft", "energy_above_hull_meV_per_atom": 2, "magnetic_order": "none"}, "notes_on_the_results": {"notes": ["Its heat of solution on Ni is 1.67 eV, counted from hcp Zn (space group P6_3/mmc). That is for the growth of the host that favours the solute most, with a chemical potential, counted from the element at 0 K, of −0.49 eV for Ni, in equilibrium with elemental B and solid Ni₄B₃ from the Materials Project. The heat would be 1.96 eV on B, in the growth that favours each. At saturation the heat on Ni is 1.95 eV, with chemical potentials, counted from the elements at 0 K, of −0.29 eV for Zn and −0.49 eV for Ni, in equilibrium with elemental B, solid Ni₄B₃ from the Materials Project and solid Ni₂₁Zn₂B₂₀ from the Materials Project. The higher the heat at saturation, the less dissolves.", "With the Zn on Ni, relaxing moves the nearest atoms: 7 B by 0.07 Å outwards on average. The Zn ends 0.08 Å off the site, and as nearest neighbours has 7 B at 2.14 to 2.25 Å and 4 Ni at 2.52 Å. By the cell's stress and the host's bulk modulus, each atom of Zn would swell the crystal by 3.8 Å³, or 48% of a mean atom's volume. For the fixed cell's strain, 0.01 eV has been taken off its energy there. This state has no moments, and no run started with one on the solute.", "On B the Zn would change the volume by +8.9 Å³, and has 2 B at 2.03 Å and 7 Ni at 2.19 to 2.33 Å.", "No site between the atoms was calculated. Each cell was relaxed again after the Zn had been pushed 0.3 Å off its place, so that no symmetry could hold it. That gained no more than 0.02 eV. A lower form may still have been missed. Zero-point motion and the entropy of vibrations are left out."]}, "run_times": {"this_property": ["Choice of a supercell: 3 s on 16 vCPUs (AMD EPYC).", "r²SCAN single point (4 atoms, 4,608 k-points): 18 s on 16 vCPUs (AMD EPYC).", "r²SCAN single point, 6 runs: from 11 s (4 atoms, 4,608 k-points) to 2.2 min (96 atoms, 192 k-points) on 16 vCPUs (AMD EPYC), summing to 7.0 min.", "r²SCAN relaxation in a fixed cell, 6 runs (96 atoms, 3×3×3 k-mesh): from 44 s (4 steps) to 1.9 min (5 steps) on 16 vCPUs (AMD EPYC), summing to 7.6 min.", "Together these used 4.0 vCPU-hours.", "Its runs, timed or not, include those on the perfect crystal, but not any shared ones behind its elements' energies and its competing phases."]}}